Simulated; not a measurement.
{"formula": "Rb3HgMn2Cl9", "space_group": "P-3m1", "property": "electric field gradients and quadrupole couplings", "method": {"name": "r²SCAN+U+rVV10 (U = 1.7 eV on Mn)", "program": "dft", "known_error": "These runs use the DFT code's usual PAW data, as the ground state did."}, "notes": ["The gradients are for atoms at rest. Vzz is the tensor's principal value of largest size. A coupling is the size of eQVzz/h, for the isotope's tabulated quadrupole moment Q (Stone, IAEA, INDC(NDS)-0833, 2021). A site's number counts its element's sites in the structure's order.", "Spin–orbit coupling is left out, which can move the gradients at and beside Hg. In our tests it moved some heavy elements' by next to nothing, and Bi's in Bi₂Se₃ by over half.", "We haven't compared a gradient at Hg with measurement, so the known error doesn't cover it.", "The gradients are those of the magnetic state, whose order, uneven filling of the orbitals or slight distortion can give a site a gradient or an asymmetry that the structure's symmetry forbids. Where it makes a site's atoms differ, the largest is given. An NQR line leaves out the hyperfine field of that order, which would split it.", "The remaining notes are on the crystal's structure and ground state.", "In our tests on five chlorides and bromides, the gap in r²SCAN with a U was up to 1.5 eV too narrow.", "r²SCAN+U+rVV10 can choose the wrong magnetic order, or give one to a crystal that really has none."], "values": {"sites": {"Rb1": {"Vzz_1e21_V_per_m2": -0.038, "asymmetry": 0.0, "isotope": "87Rb", "quadrupole_coupling_size_MHz": 0.122, "highest_NQR_line_MHz": 0.061}, "Rb2": {"Vzz_1e21_V_per_m2": 0.048, "asymmetry": 0.0, "isotope": "87Rb", "quadrupole_coupling_size_MHz": 0.154, "highest_NQR_line_MHz": 0.077}, "Hg": {"Vzz_1e21_V_per_m2": -0.77, "asymmetry": 0.0, "Vzz_axis": "along c", "isotope": "201Hg", "quadrupole_coupling_size_MHz": 7.2, "highest_NQR_line_MHz": 3.6}, "Mn": {"Vzz_1e21_V_per_m2": 0.106, "asymmetry": 0.0, "isotope": "55Mn", "quadrupole_coupling_size_MHz": 0.844, "highest_NQR_line_MHz": 0.253}, "Cl1": {"Vzz_1e21_V_per_m2": 9.88, "asymmetry": 0.0, "isotope": "35Cl", "quadrupole_coupling_size_MHz": 19.5, "highest_NQR_line_MHz": 9.76}, "Cl2": {"Vzz_1e21_V_per_m2": 12.7, "asymmetry": 0.0, "isotope": "35Cl", "quadrupole_coupling_size_MHz": 25.1, "highest_NQR_line_MHz": 12.5}}}, "structure": {"cell": {"a": 7.213, "c": 8.847}, "sites": [["Rb", "1a", 0, 0, 0], ["Rb", "2d", "1/3", "2/3", 0.3351], ["Hg", "1b", 0, 0, 0.5], ["Mn", "2d", "1/3", "2/3", 0.8402], ["Cl", "3e", 0.5, 0, 0], ["Cl", "6i", 0.1711, 0.8289, 0.6738]], "relaxed_in": "r²SCAN+U+rVV10 (U = 1.7 eV on Mn)", "starting_structure": "a calculated one from the Alexandria database"}, "ground_state": {"method": "r²SCAN+U+rVV10", "program": "dft", "energy_above_hull_meV_per_atom": 16, "magnetic_order": "antiferromagnetic"}, "run_times": {"this_property": ["r²SCAN+U+rVV10 single point with electric field gradients (15 atoms, 5×5×5 k-mesh, spin-polarised): 2.7 min on 4 vCPUs (Intel Xeon)."]}}